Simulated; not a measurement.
{"formula": "Mg2Ge", "space_group": "Fm-3m", "property": "relaxed structure and ground state", "method": {"name": "MS2", "program": "VASP 6.6.1", "in_general": "The crystal is relaxed with density functional theory in VASP, a plane-wave PAW code, using MS2, a meta-GGA functional, with spin. DFT starts from a learned potential's guess (PET-MAD or PET-OMat) where that lies near the starting structure, and from the starting structure too where the guess goes far. A few collinear magnetic orders are tried wherever a moment survives, and the relaxation keeps the starting symmetry unless such an order lowers it. All this is at 0 K, for perfectly ordered crystals, without zero-point energy, spin–orbit coupling, a Hubbard U or long-range dispersion forces. VASP gives the energies, forces and stresses, and our own optimiser moves the atoms and the cell, with the stress corrected for the finite cutoff. In our tests, runs on one structure settled in states up to 0.17 eV per atom apart, and volumes were up to 8% too small."}, "structure": {"cell": {"a": 6.349}, "sites": [["Mg", "8c", 0.25, 0.25, 0.25], ["Ge", "4a", 0, 0, 0]], "relaxed_in": "MS2", "starting_structure": "a measured one from the Crystallography Open Database", "before_relaxation": {"space_group": "Fm-3m", "cell": {"a": 6.378}, "sites": [["Mg", "8c", 0.25, 0.25, 0.25], ["Ge", "4a", 0, 0, 0]]}}, "values": {"volume_Å3_per_atom": 21.33, "density_g_per_cm3": 3.15, "formation_energy_eV_per_atom": -0.267, "band_gap_eV": 0.27, "least_direct_gap_eV": 1.54, "magnetic_order": "none"}, "measured": ["Measured at an unlisted temperature: a = 6.378 Å (Wyckoff, Crystal Structures, volume 1, 1963; COD 9009014). That cell is probably in the old kX units, and so may be 0.2% too short. The relaxed volume is 1.4% smaller."], "notes_on_the_results": {"notes": ["Relaxed Mg₂Ge: space group Fm-3m, 3 atoms in the primitive cell, 21.33 Å³ per atom, 3.15 g/cm³", "Neighbours: Mg has 4 Ge at 2.75 Å and 6 Mg at 3.17 Å. Ge has 8 Mg at 2.75 Å [cube].", "Formation energy: −0.267 eV per atom, from hcp Mg (space group P6_3/mmc) and Ge (space group Fd-3m).", "Magnetism: no moments survive from a start with parallel spins.", "Band gap (MS2): 0.27 eV, indirect, from Γ to X. The least direct gap is 1.54 eV, at Γ."]}, "run_times": {"this_calculation": ["The learned potential PET-MAD, first guess at the structure, which DFT may not use (3 atoms): 15 s on 4 vCPUs (AMD EPYC).", "VASP, MS2 single point, 2 runs (3 atoms): 53 s (7×7×7 k-mesh) and 64 s (4×4×4 k-mesh, spin-polarised, light settings) on 4 vCPUs.", "The learned potential PET-OMat, finite-difference Hessian to precondition DFT's relaxation (3 atoms): 11 s on 4 vCPUs (AMD EPYC).", "VASP, MS2 relaxation (3 atoms, 5×5×5 k-mesh, 3 steps): 2.7 min on 4 vCPUs (AMD EPYC).", "VASP, MS2 single point with band energies (3 atoms, 7×7×7 k-mesh, bands at 118 k-points): 4.8 min on 4 vCPUs (AMD EPYC).", "Together these used 40 vCPU-minutes."]}}